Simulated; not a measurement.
{"formula": "NiZn", "space_group": "Pm-3m", "property": "magnetic ordering temperature, exchange couplings and magnons", "method": {"name": "r²SCAN linear response, with a classical Monte Carlo", "program": "The DFT code and UppASD 6.0.2"}, "notes": ["The spins are turned slightly, with all the electrons free to relax, and the energy is mapped on E = −Σ J e·e over pairs of unit vectors, so a positive J favours parallel spins.", "The Curie–Weiss temperature is much rougher than an ordering temperature, and can have the wrong sign where couplings compete.", "A coupling's neighbours are the number of such pairs that an atom of its first site has, on average.", "The remaining notes are on the crystal's structure and ground state.", "A real form can lie above another if it is made at high pressure or temperature. DFT can also misrank two forms, as r²SCAN puts rutile above anatase, and hcp Co above bcc."], "caution": "Some of these results are doubtful; see the notes after them.", "structure": {"cell": {"a": 2.85}, "sites": [["Ni", "1a", 0, 0, 0], ["Zn", "1b", 0.5, 0.5, 0.5]], "relaxed_in": "r²SCAN", "starting_structure": "a calculated one from the Materials Project"}, "values": {"curie_temperature_K": 71, "mean_field_temperature_K": 81, "curie_weiss_temperature_K": 81, "model_keeps_the_order": true, "magnon_bandwidth_meV": 314, "mean_spins_with_what_they_induce_μB": {"Ni": 0.19}, "chief_couplings": [{"pair": "Ni–Ni", "distance_Å": 2.85, "neighbours": 6, "J_meV": 1.81}, {"pair": "Ni–Ni", "distance_Å": 4.03, "neighbours": 12, "J_meV": -0.14}, {"pair": "Ni–Ni", "distance_Å": 4.94, "neighbours": 8, "J_meV": 0.12}, {"pair": "Ni–Ni", "distance_Å": 5.7, "neighbours": 6, "J_meV": 1.16}, {"pair": "Ni–Ni", "distance_Å": 6.37, "neighbours": 24, "J_meV": 0.06}, {"pair": "Ni–Ni", "distance_Å": 8.06, "neighbours": 12, "J_meV": -0.12}, {"pair": "Ni–Ni", "distance_Å": 8.55, "neighbours": 6, "J_meV": 0.45}, {"pair": "Ni–Ni", "distance_Å": 8.55, "neighbours": 24, "J_meV": 0.0}]}, "ground_state": {"method": "r²SCAN", "program": "dft", "energy_above_hull_meV_per_atom": 11, "magnetic_order": "ferromagnetic", "kind_of_order_is_decided_in_this_method": false}, "notes_on_the_results": {"notes": ["No d or f shell in it has a moment of over 0.25 μB, so the model takes the atoms with the largest moments for its spins. Such moments needn't act as rigid spins, so its temperatures may be far off.", "In this calculation it is a metal.", "All of one atom's couplings add up to: Ni +20.9 meV. The model fades them out between 12 and 24 Å, and each sum is of the faded ones, though the chief couplings are given whole.", "In the model this order is stable against every small turn, so no spiral, canting or other order lies lower.", "Moments this small change their size as they turn, which the model leaves out, so the temperatures may be wrong by a factor of two or more.", "The magnons are from linear spin-wave theory without anisotropy, and the stiffness D of ħω = Dq² is 654 meV Å². That is an exchange stiffness A of 2.2 pJ/m. But the long waves depend too much on distant couplings for that to be given as a value. The higher magnons would be broadened by the electrons' spin flips. The model holds these small moments at a fixed size, so its magnons may be far off.", "The response is on a k-mesh of 8,788 points, with a smearing of 0.1 eV.", "A metal's distant couplings converge slowly. In our test on 142 metals of up to 16 atoms, by the force theorem, a k-mesh 1.5 times as fine, with the couplings faded out by 36 Å, changed the mean-field temperature by a median 1%. It changed those stiffnesses and magnon speeds that we would give as values by a median 3%, and one in ten by over 14%, and it reversed the order's stability against small turns in 9 of the metals.", "The remaining notes are on the crystal's structure and ground state.", "The crystal lies 11 meV per atom above another structure of this formula, a measured one (COD 1538139) in space group P4/mmm.", "The magnetic order is undecided, since the lowest states are too close to rank with confidence. DFT often gives a metal weak moments that the real one lacks, so this one's may not be real."]}, "run_times": {"this_property": ["r²SCAN single point (2 atoms, 686 k-points, spin-polarised, light settings): 4 s on 4 vCPUs (AMD EPYC).", "r²SCAN single point with exchange couplings (2 atoms, 8,788 k-points, spin-polarised): 2.2 min on 4 vCPUs (Intel Xeon).", "UppASD, classical Heisenberg Monte Carlo temperature scan with the model's ground state and spin waves (1 spin and 1,258 couplings per cell, supercells of some thousands of spins): 6.7 min on 4 vCPUs (AMD EPYC).", "Together these used 36 vCPU-minutes."]}}